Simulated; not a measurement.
{"formula": "Ag3Zn4Al2", "space_group": "C2/m", "property": "plasma frequency and Fermi velocity", "method": {"name": "r²SCAN", "program": "The DFT code and BoltzTraP2 26.3.1", "known_error": "In our tests on 28 metals, its plasma frequencies missed the measured ones by 13% in the median and were mostly too high, most of all in the magnets Fe and FeSn, at 1.7 and 2.6 times the measured."}, "notes": ["BoltzTraP2 interpolated the bands from 3108 irreducible k-points. The sums over the Fermi surface are at 300 K, without spin–orbit coupling. The plasma frequency is Drude's, unscreened. All electrons are taken to have one mean free path λ, which isn't calculated. Correlations that make electrons heavier are left out."], "structure": {"cell": {"a": 12.188, "b": 3.836, "c": 6.463, "beta": 112.3}, "sites": [["Ag", "2a", 0, 0, 0], ["Ag", "4i", 0.1179, 0, 0.6722], ["Zn", "4i", 0.2211, 0, 0.3392], ["Zn", "4i", 0.4422, 0, 0.6608], ["Al", "4i", 0.3365, 0, 0.9966]], "relaxed_in": "r²SCAN", "starting_structure": "a calculated one from the Alexandria database"}, "values": {"plasma_frequency_eV": 7.8, "rms_fermi_velocity_1e5_m_per_s": 11.6, "resistivity_times_mean_free_path_1e-16_ohm_m2": 9.84, "lowest_plasma_frequency_eV": 6.38, "highest_plasma_frequency_eV": 8.59, "resistivity_times_mean_free_path_along_best_axis_1e-16_ohm_m2": 7.97, "resistivity_times_mean_free_path_along_worst_axis_1e-16_ohm_m2": 14.6}, "ground_state": {"method": "r²SCAN", "program": "dft", "energy_above_hull_meV_per_atom": 53, "magnetic_order": "none"}, "notes_on_the_results": {"notes": ["The plasma frequency is 8.59 eV at 13° from c, 8.26 along b and 6.38 at 13° from the normal to the bc plane, with a root mean square of 7.80. On their own k-mesh, these sums have 0.27 states per eV and atom at the Fermi level.", "The resistivity times λ is 7.97 × 10⁻¹⁶ Ω m² at 15° from c, 9.00 along b and 14.6 at 15° from the normal to the bc plane, with a harmonic mean of 9.84."]}, "run_times": {"this_property": ["r²SCAN single point with band energies, 8 runs (9 atoms, 360 k-points): from 10 s (bands at 144 k-points) to 29 s (bands at 1,554 k-points) on 16 vCPUs (AMD EPYC), summing to 2.3 min.", "BoltzTraP2, band interpolation and Boltzmann transport, 4 runs (9 atoms): from 9 s (5 bands, 144 irreducible k-points) to 59 s (6 bands, 3,108 irreducible k-points) on 4 vCPUs (AMD EPYC), summing to 92 s.", "Together these used 43 vCPU-minutes."]}}